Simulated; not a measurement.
{"formula": "YMg5Ag2", "space_group": "Immm", "property": "Bader charges", "method": {"name": "r²SCAN, with Bader's analysis of an all-electron density by linearised augmented plane waves (LAPW), on the structure that was relaxed by PAW", "program": "The DFT code, after a first analysis in the DFT code", "known_error": "LAPW is used since a first analysis by PAW showed a very flat density between the atoms. There a small change of the density can create, remove or multiply the electrons outside the atoms, and the DFT code warns that even a small error or strain can change an atom's charge by over 1 e. We give no figure for LAPW's own error, and these values are for one functional, one volume and one k-mesh, and for its default basis. A larger basis can still change or remove a faint maximum."}, "notes": ["A Bader charge is not an oxidation state: in a salt it's usually smaller, and in an alloy it also counts how the atoms share the space.", "Our own script averages the atoms' charges, and gives any maximum of the density on a bond between two like atoms of a non-metal or metalloid to those atoms.", "Electrons between the atoms, as in an electride, count as an atom's unless the density has a maximum there."], "structure": {"cell": {"a": 3.625, "b": 8.765, "c": 11.082}, "sites": [["Y", "2a", 0, 0, 0], ["Mg", "2d", 0.5, 0, 0.5], ["Mg", "8l", 0, 0.2046, 0.356], ["Ag", "4j", 0.5, 0, 0.2349]], "relaxed_in": "r²SCAN", "starting_structure": "a calculated one from the Alexandria database"}, "values": {"mean_charges_e": {"Y": 1.52, "Mg": 0.98, "Ag": -3.22}, "mean_basin_volumes_Å3": {"Y": 19.8, "Mg": 12.4, "Ag": 47.1}}, "ground_state": {"method": "r²SCAN", "program": "dft", "energy_above_hull_meV_per_atom": 25, "magnetic_order": "none"}, "notes_on_the_results": {"notes": ["LAPW finds no maxima of the density that belong to no atom, but a small change of the density could create some.", "A run by PAW on the same build, with a cutoff of 700 eV, has no electrons outside the atoms, and the same charges within 0.02 e."]}, "run_times": {"this_property": ["r²SCAN single point with Bader charges (8 atoms, 576 k-points): 45 s on 4 vCPUs (AMD EPYC).", "r²SCAN all-electron LAPW single point with Bader charges (8 atoms, 576 k-points): 81 s on 4 vCPUs (Intel Xeon).", "r²SCAN single point with Bader charges (8 atoms, 576 k-points, 700 eV cutoff): 25 s on 4 vCPUs (Intel Xeon).", "Together these used 10 vCPU-minutes."]}}